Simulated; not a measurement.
{"formula": "Mo2CrPtN", "space_group": "P4/mmm", "property": "relaxed structure and formation energy", "method": {"name": "r²SCAN", "program": "dft", "known_error": "On magnetic metals in our tests, it missed measured formation enthalpies by 0.08 eV per atom and volumes by 2% on average. Its competing phases and elements may have used any of our builds. Put on one zero, their energies agreed within 0.13 meV per atom in nine of ten, but about one magnetic run in fifty ended in another state."}, "notes": ["A learned potential took the relaxation's first steps, and DFT finished it. No distortion of lower symmetry was looked for, except any that an order of spins or orbitals brings, so the crystal may be unstable against one.", "The values with spin–orbit coupling rest on a further run, with no atom moved and the spins started along c. All the others leave it out.", "The hull is built from a list of measured and predicted phases of these elements, in the same method. Most of those were relaxed by a learned potential and then loosely by DFT, which in a few left the potential's cell as it was.", "In our tests the cohesive energies of 22 transition metals missed by 0.4 eV per atom on average, and a compound carries its elements' errors in proportion.", "The states at the Fermi level are averaged over about 0.1 eV.", "Our list of phases has no other structure of this formula, so none was compared.", "r²SCAN can give a metal moments that are too large, or that the real one lacks, and can choose the wrong order."], "caution": "Some of these results are doubtful; see the notes after them.", "values": {"formation_energy_eV_per_atom": -0.317, "energy_above_hull_meV_per_atom": 168, "cohesive_energy_eV_per_atom": 5.36, "band_gap_eV": 0.0, "states_at_fermi_level_per_eV_per_atom": 0.73, "unenhanced_sommerfeld_coefficient_mJ_per_K2_per_mol_of_atoms": 1.72, "density_g_per_cm3": 11.43, "volume_Å3_per_atom": 13.17, "magnetic_order": "antiferromagnetic", "kind_of_order_is_decided_in_this_method": false, "net_moment_μB_per_formula_unit": 0.0, "formation_energy_with_spin_orbit_eV_per_atom": -0.313, "band_gap_with_spin_orbit_eV": 0.0, "states_at_fermi_level_with_spin_orbit_per_eV_per_atom": 0.75, "dimensions_of_bonding": 3, "is_polar": false, "nearest_neighbours_Å": {"Cr–N": 2.01, "Mo–N": 2.02, "Mo–Pt": 2.85}, "neighbours": {"Mo": "2 N at 2.02 Å (180° apart), 4 Cr at 2.85 Å, 4 Pt at 2.85 Å and 4 Mo at 2.86 Å", "Cr": "2 N at 2.01 Å (180° apart), 8 Mo at 2.85 Å and 4 Pt at 2.86 Å", "Pt": "8 Mo at 2.85 Å and 4 Cr at 2.86 Å [cuboctahedron]", "N": "2 Cr at 2.01 Å and 4 Mo at 2.02 Å [NCr₂Mo₄ octahedron]"}, "lowest_mixture_of_other_formulas": [{"formula": "CrN", "space_group": "Fm-3m", "share_of_atoms": 0.4, "formation_energy_eV_per_atom": -0.862, "structure_is_from": "the Materials Project"}, {"formula": "MoPt", "space_group": "Pmma", "share_of_atoms": 0.4, "formation_energy_eV_per_atom": -0.348, "structure_is_from": "the Materials Project"}, {"formula": "Mo", "share_of_atoms": 0.2}], "energy_above_that_mixture_meV_per_atom": 168}, "structure": {"cell": {"a": 4.049, "c": 4.015}, "sites": [["Mo", "2e", 0, 0.5, 0.5], ["Cr", "1a", 0, 0, 0], ["Pt", "1c", 0.5, 0.5, 0], ["N", "1b", 0, 0, 0.5]], "relaxed_in": "r²SCAN", "before_relaxation": {"source": "a calculated one, made by putting other elements into a structure from the Materials Project or the Crystallography Open Database and relaxing it with the learned potential PET-OMat", "space_group": "P4/mmm", "cell": {"a": 4.077, "c": 3.909}, "sites": [["Mo", "2e", 0, 0.5, 0.5], ["Cr", "1a", 0, 0, 0], ["Pt", "1c", 0.5, 0.5, 0], ["N", "1b", 0, 0, 0.5]]}}, "notes_on_the_results": {"notes": ["The formation energy is relative to bcc Mo, antiferromagnetic bcc Cr, fcc Pt and N₂ molecules.", "The magnetic order is undecided, since the lowest states are too close to rank with confidence.", "Against the structure on which the magnetic orders were first compared, the lowest one's relaxation strains the crystal by up to 1.3%."]}, "run_times": {"relaxation_and_ground_state": ["r²SCAN single point, 3 runs (5 atoms, spin-polarised): from 10 s (128 k-points) to 29 s (384 k-points, light settings) on 4 vCPUs (AMD EPYC), summing to 58 s.", "r²SCAN relaxation (5 atoms, 588 k-points, spin-polarised, 6 steps): 23 s on 4 vCPUs (AMD EPYC).", "r²SCAN relaxation, 2 runs (10 atoms, spin-polarised, 5 steps): 10 s (7×7×7 k-mesh) and 15 s (294 k-points) on 16 vCPUs (AMD EPYC).", "r²SCAN single point, 13 runs: from 6 s (5 atoms, 432 k-points, light settings) to 21 s (10 atoms, 216 k-points, spin-polarised, light settings) on 4 vCPUs (AMD EPYC), summing to 3.0 min.", "r²SCAN single point, 2 runs (spin-polarised): 13 s (10 atoms, 9×9×9 k-mesh) and 18 s (20 atoms, 180 k-points, light settings) on 16 vCPUs (AMD EPYC).", "r²SCAN single point with band energies (10 atoms, 9×9×9 k-mesh, bands at 150 k-points, spin-polarised): 15 s on 16 vCPUs (AMD EPYC).", "r²SCAN single point with density of states (10 atoms, 5×5×5 k-mesh, 10×10×10 k-mesh for the density of states, spin-polarised): 6 s on 16 vCPUs (AMD EPYC).", "r²SCAN+SOC single point with density of states (10 atoms, 5×5×5 k-mesh, 10×10×10 k-mesh for the density of states): 30 s on 16 vCPUs (AMD EPYC).", "Together these used 46 vCPU-minutes."]}}